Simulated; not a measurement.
{"material": "amorphous B₆₃H₃₀N₇ at 1.746 g/cm³", "nominal_atomic_percent": {"B": 63.0, "H": 30.0, "N": 7.0}, "how_its_cells_were_made": "Learned potentials (NEPs) cooled 6 melts of about 127 atoms (starting temperature 2100 to 2500 K) at 4.9 to 22 K/ps, at the stated density. Of several coolings of each, the amorphous one of lowest energy was annealed by the learned potential PET-MAD. The amorphous ones were 6 from NEP89. VASP, in r²SCAN+rVV10 without spin, then relaxed each glass's atoms at 0 K. Springs hindered gas molecules from forming while it was hot. The density is an input. So fast a quench leaves far more dangling bonds than a real film has, and the composition may really crystallise or unmix.", "cells": 6, "density": {"method": "It's an input.", "g_per_cm3": 1.75}, "pressure": {"method": "The static pressure at that density, in r²SCAN+rVV10 by our DFT code.", "known_error": "It was within 1.5 GPa of VASP's in 19 films. It depends on the quench, and isn't a prediction of a deposited film's stress.", "gpa": 2.2}, "thermal_conductivity": {"method": "Calculated by the harmonic theory of Allen and Feldman, in r²SCAN+rVV10 without spin, by our plane-wave PAW DFT code. That relaxed each cell's atoms again at its volume, to 0.003 eV/Å, and found its force constants by perturbation theory, at 500 eV and the k-point (¼, ¼, ¼). They were interpolated to 4×4×4 wavevectors, with the long-ranged forces of the Born charges. Those forces are left out in cell 3, and the levels there are smeared by 0.05 eV. A mode's diffusivity sums its couplings to the others by the heat flux, and we gave that sum's delta function a Gaussian's standard deviation of 2 to 2.1 meV, which is four spacings of the lower half of the modes. The modes have Bose–Einstein statistics, and the structure is frozen at every temperature. Anharmonicity, the long free paths of sound waves, any electrons' heat and a film's interfaces are left out.", "known_error": "It failed its check, and can read far too low. For 17 films of silicon nitride, silicon and carbon at room temperature, it gave a median 0.7 of the measured value, and 0.4 to 1.0 for eight in ten. It told them apart no better than one constant does. Hydrogenated silicon came out at a third of the measured value, and a bulk diamond-like carbon at under a tenth. Three carbon films read 0.8 to 1.5 at room temperature, and 0.4 to 0.9 at 100 K.", "numerical_tests": "In tests on ten networks' cells, more k-points moved the value at 300 K by 1% or less, and the Born charges' forces by up to 3%. Twice the atoms raised silicon's by 11%. VASP's force constants, with our own sum, agreed within about 1% in one cell.", "cautions": ["Some of these results are doubtful; see the notes after them."], "at_300_k_w_per_m_k": 0.751, "its_standard_error_over_the_cells": 0.02, "by_cell_at_300_k_w_per_m_k": {"1": 0.809, "2": 0.793, "3": 0.766, "4": 0.719, "5": 0.735, "6": 0.688}, "thermal_diffusivity_at_300_k_mm2_per_s": 0.351, "by_temperature_w_per_m_k": {"100 K": 0.285, "150 K": 0.43, "200 K": 0.557, "250 K": 0.664, "300 K": 0.751, "400 K": 0.876, "500 K": 0.954, "600 K": 1.0}, "notes_on_the_results": {"cautions": ["In every cell, halving or doubling the Gaussian changes the value at 100 K by 15 to 22%.", "Cell 3: Its response to a field was very uneven, or off by over 10% by the program's estimate, so it was run again without the field."]}}, "minimum_thermal_conductivity": {"method": "Cahill and Pohl's formula, for comparison, with the speeds of sound from Voigt's averages of VASP's r²SCAN+rVV10 elastic constants. For those a learned potential proposed how the ions follow a strain.", "known_error": "For 17 films, the value at 300 K was a median 0.75 of the measured one, and 0.55 to 1.5 for eight in ten. It told them apart no better than one constant does.", "longitudinal_and_transverse_speeds_km_per_s": [9.35, 5.55], "at_300_k_w_per_m_k": 1.8, "at_high_temperature_w_per_m_k": 2.9}, "thermodynamics": {"method": "Our harmonic sums over the same r²SCAN+rVV10 modes of our DFT code, at constant volume.", "known_error": "They weren't checked against measurements. They leave out anharmonicity, expansion, the glass transition and the configurational entropy.", "heat_capacity_j_per_g_k": {"100 K": 0.207, "150 K": 0.427, "200 K": 0.693, "250 K": 0.969, "300 K": 1.23, "400 K": 1.64, "500 K": 1.94, "600 K": 2.16}, "vibrational_entropy_at_300_k_j_per_k_and_mole_of_atoms": 6.22, "zero_point_energy_mev_per_atom": 172.0}, "vibrations": {"method": "Our sums over the same harmonic r²SCAN+rVV10 modes and Allen–Feldman diffusivities of our DFT code, with the cells pooled. A participation ratio is 1 where all atoms share a mode's energy equally.", "known_error": "They weren't checked against measurements. In four cells of various glasses, VASP's wavenumbers agreed within about 5 cm⁻¹ (root mean square). So small a cell describes the lowest band poorly, and overstates a localised mode's participation ratio.", "columns": ["per cent of the modes", "their mean diffusivity in mm²/s", "per cent of the conductivity at 300 K", "their mean participation ratio at Γ", "per cent of the infrared intensity at Γ, by the Born charges of cells 1, 2, 4, 5 and 6"], "by_wavenumber_per_cm": {"0 to 200": [4.4, 1.08, 33.0, 0.29, 1.4], "200 to 400": [10.4, 0.473, 30.0, 0.33, 3.7], "400 to 600": [16.2, 0.258, 18.7, 0.34, 8.1], "600 to 800": [20.8, 0.189, 12.2, 0.37, 9.7], "800 to 1000": [23.4, 0.125, 5.5, 0.28, 11.8], "1000 to 1200": [10.1, 0.055, 0.6, 0.12, 16.7], "1200 to 1400": [3.2, 0.023, 0.0, 0.04, 21.2], "1400 to 1600": [1.0, 0.01, 0.0, 0.03, 6.2], "1600 to 1800": [0.5, 0.002, 0.0, 0.02, 1.8], "1800 to 2000": [0.5, 0.001, 0.0, 0.01, 1.6], "2000 to 2200": [0.3, 0.004, 0.0, 0.01, 1.4], "2400 to 2600": [0.7, 0.001, 0.0, 0.01, 1.0], "2600 to 2800": [6.0, 0.003, 0.0, 0.01, 7.5], "2800 to 3000": [0.6, 0.001, 0.0, 0.01, 0.8], "3200 to 3400": [0.5, 0.002, 0.0, 0.01, 2.5], "3400 to 3600": [1.0, 0.001, 0.0, 0.01, 3.7], "3600 to 3800": [0.3, 0.0, 0.0, 0.01, 0.9]}}, "dielectric_response": {"method": "Perturbation theory in r²SCAN+rVV10 by our DFT code, on a shifted 2×2×2 mesh, with the ions' part from the harmonic modes at Γ. One soft mode can dominate that part in a cell, so these are medians over cells 1, 2, 4, 5 and 6.", "known_error": "These weren't checked against measurements, and defect levels in a quenched cell's gap can inflate them. In 16 cells the electronic constant was a median 7% above that of a method in VASP, and the static one 11%.", "electronic_dielectric_constant": 5.98, "static_dielectric_constant": 7.57, "mean_born_charges_e": {"B": 0.25, "H": -0.12, "N": -1.89}}, "run_times": ["r²SCAN+rVV10 relaxation, perturbation theory with a field and Allen–Feldman sums in our DFT code, 6 runs (126 to 130 atoms): 505 to 805 s each on 16 vCPUs (AMD EPYC, Intel Xeon).", "r²SCAN+rVV10 relaxation, perturbation theory and Allen–Feldman sums in our DFT code (130 atoms): 446 s on 16 vCPUs (AMD EPYC)."]}